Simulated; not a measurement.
{"formula": "BaZn2V2O8", "space_group": "R-3", "property": "band gap", "method": {"name": "HSE06, without phonons or spin–orbit coupling, but for the values that name the coupling", "program": "dft"}, "notes": ["HSE06's band edges were sought on its k-mesh, at points where the ground state's bands lie at or near their edges, and where its own levels pointed to a narrower gap. So a place that symmetry doesn't fix is usually taken from those bands, and is only rough.", "Coordinates of k are in the reciprocal axes of the conventional cell."], "structure": {"cell": {"a": 5.072, "c": 22.479}, "sites": [["Ba", "3a", 0, 0, 0], ["Zn", "6c", 0, 0, 0.1724], ["V", "6c", 0, 0, 0.4236], ["O", "6c", 0, 0, 0.3498], ["O", "18f", 0.0006, 0.3482, 0.7799]], "relaxed_in": "r²SCAN", "starting_structure": "a calculated one from the Open Quantum Materials Database"}, "values": {"band_gap_eV": 4.7, "gap_type": "indirect", "valence_top_at": "near k = (0.33, 0.33, 0.02)", "conduction_bottom_at": "near k = (0.5, −0.13, 0.7)", "least_direct_gap_eV": 4.75, "least_direct_gap_at": "near k = (0.6, −0.27, 0.64)", "band_gap_with_spin_orbit_eV": 4.69}, "ground_state": {"method": "r²SCAN", "program": "dft", "energy_above_hull_meV_per_atom": 0, "band_gap_eV": 3.41, "magnetic_order": "none"}, "notes_on_the_results": {"notes": ["At their nearest, the two edges' k-points lie 0.28 Å⁻¹ apart.", "The gap with spin–orbit coupling is HSE06's, less the 0.01 eV that the coupling takes from the gap in r²SCAN on this structure."], "on_the_method": {"known_error": "In our tests on 35 oxides of early transition metals to which it gave over 4 eV, HSE06's gap was always wider than the measured one, mostly an edge of absorption, by 1.0 eV on average."}}, "run_times": {"this_property": ["HSE06 single point with band energies (13 atoms, 32 k-points, bands at 3 k-points): 16 s on 16 vCPUs (AMD EPYC).", "r²SCAN+SOC single point with band energies (13 atoms, 64 k-points, with a search for the band edges over many further k-points): 10 s on 16 vCPUs (AMD EPYC).", "Together these used 6.9 vCPU-minutes.", "Of these, the runs added for a study of the band edges with spin–orbit coupling (methods run: r²SCAN+SOC) used 2.7 vCPU-minutes.", "A calculation may also rest on runs that weren't added for it."]}}